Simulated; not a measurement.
{"formula": "Rb2Er2PaTe6", "space_group": "C2/m", "property": "magnetic ground state among collinear orders", "method": {"name": "r²SCAN+rVV10", "program": "our DFT code", "known_error": "On compounds of Ce, Yb and the actinides in our tests, it told rightly whether a magnet has a net moment or is an antiferromagnet in 29 of 41, and gave moments to 30 of 43 that have no magnetic order. Its competing phases and elements may have used any of our builds. Put on one zero, their energies agreed within 0.13 meV per atom in nine of ten, but about one magnetic run in fifty ended in another state."}, "notes": ["The moments are spins alone, and a site's is that within a sphere whose radius is about 0.4 of its atom's shortest bond.", "Few compounds of Pa have been made, so a missing competing phase is likelier than usual.", "Er is calculated as trivalent, with its 4f electrons held in the core, so their moment and levels are left out. Its PAW file is pslibrary's, regenerated with an added f projector that was set by agreement with VASP.", "A partly filled 5f shell has several states in r²SCAN, and a calculation can end in one that is up to 0.1 eV per atom above the lowest, with another gap and another ranking of the magnetic orders.", "The moments on protactinium are the spins alone, without the orbital moment, which opposes the spin and is usually as large or larger. The real moments on protactinium, and their order, may be quite different, or they may vanish.", "Spin–orbit coupling, which is left out, splits the 5f bands of protactinium, and may change the band gap markedly.", "With moments on an open 5f shell, the gap in r²SCAN+rVV10 was typically one to two thirds of HSE06's in our tests, both without spin–orbit coupling, which may narrow them."], "caution": "Some of these results are doubtful; see the notes after them.", "values": {"magnetic_order_without_4f_moments": "ferromagnetic", "kind_of_order_is_decided_in_this_method": false, "net_moment_without_4f_moments_μB_per_formula_unit": 1.0, "magnetisation_without_4f_moments_T": 0.027, "site_moments_without_4f_moments_μB": {"Pa": 1.05}, "list_of_orders": [{"order": "spins opposed in none of the Pa–Pa pairs at 7.62 Å and all at 8.98 Å", "energy_meV_per_magnetic_atom": 0.0}, {"order": "parallel spins", "energy_meV_per_magnetic_atom": 0}, {"order": "spins opposed in 2/3 of the Pa–Pa pairs at 7.62 Å and none at 8.98 Å", "energy_meV_per_magnetic_atom": 0.8}, {"order": "spins opposed in 2/3 of the Pa–Pa pairs at 7.62 Å and all at 8.98 Å", "energy_meV_per_magnetic_atom": 0.8}]}, "structure": {"cell": {"a": 7.613, "b": 13.207, "c": 8.979, "beta": 106.38}, "sites": [["Rb", "4g", 0, 0.1654, 0], ["Er", "4h", 0, 0.3325, 0.5], ["Pa", "2c", 0, 0, 0.5], ["Te", "4i", 0.2725, 0, 0.3002], ["Te", "8j", 0.2361, 0.167, 0.7009]], "relaxed_in": "r²SCAN+rVV10", "starting_structure": "a calculated one from the Alexandria database"}, "ground_state": {"method": "r²SCAN+rVV10", "program": "our DFT code", "energy_above_hull_meV_per_atom": 5}, "notes_on_the_results": {"notes": ["By their coarse meshes of k-points, the list's energies can be several meV off.", "The magnetic order is undecided, since the lowest states are too close to rank with confidence. One of them has opposed spins and no net moment, and the values are for another. The spins lie 7.6 Å or more apart and hardly couple, so they would be paramagnetic at all but the lowest temperatures.", "This is the lowest state found from seven collinear starts. The list's distances and energies, per Pa, are from rougher runs with fewer k-points, on the structure relaxed from parallel spins. With the full k-points, and relaxed only where that promised a gain, the best other state lies within 0.1 meV per Pa of it. In the rougher runs, an opposed order at +0.8 meV per Pa has a gap in r²SCAN+rVV10 that is 0.05 eV wider than parallel spins'. The list leaves out the state without moments, which lies at +525.", "A further run with spin–orbit coupling gave no result, since in it the electrons did not reach self-consistency."]}}